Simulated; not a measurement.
{"formula": "Ti3IrN", "space_group": "Cmcm", "property": "Bader charges", "method": {"name": "r²SCAN, with Bader's analysis of the density", "program": "our DFT code", "known_error": "In our tests on over 100 crystals, our DFT code's and VASP's mean charges of an element differed by 0.01 e in the median, and by about 0.3 e at most, in perchlorates, where our DFT code's match a calculation with all the electrons."}, "notes": ["Sites are numbered by element in the order of the structure's list, and are given only where an element's atoms differ by 0.05 e or more.", "A Bader charge is not an oxidation state: in a salt it's usually smaller, and in an alloy it also counts how the atoms share the space.", "Our own script averages the atoms' charges, and gives any maximum of the density on a bond between two like atoms of a non-metal or metalloid to those atoms.", "Electrons between the atoms, as in an electride, count as an atom's unless the density has a maximum there.", "The values leave out spin–orbit coupling."], "structure": {"cell": {"a": 2.986, "b": 10.969, "c": 8.204}, "sites": [["Ti", "4c", 0, 0.047, 0.25], ["Ti", "8f", 0, 0.3732, 0.0519], ["Ir", "4c", 0, 0.7432, 0.25], ["N", "4a", 0, 0, 0]], "relaxed_in": "r²SCAN", "starting_structure": "a calculated one from the Alexandria database"}, "values": {"mean_charges_e": {"Ti": 1.4, "Ir": -2.33, "N": -1.88}, "charges_of_unlike_sites_e": {"Ti1": 1.23, "Ti2": 1.49}, "mean_basin_volumes_Å3": {"Ti": 10.0, "Ir": 25.7, "N": 11.4}}, "ground_state": {"method": "r²SCAN", "program": "our DFT code", "energy_above_hull_meV_per_atom": 12, "magnetic_order": "none"}, "notes_on_the_results": {"notes": ["The remaining notes are on the crystal's structure and ground state.", "The crystal lies 12 meV per atom above another structure of this formula, one from Alexandria in space group Imma."]}, "run_times": {"this_property": ["Our DFT code, r²SCAN single point with Bader charges (10 atoms, 648 k-points): 32 s on 4 vCPUs (AMD EPYC)."]}}